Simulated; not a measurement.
{"formula": "Ti4Sb2P", "space_group": "Pbam", "property": "orbital make-up of the electronic states", "method": {"name": "r²SCAN, with Löwdin's projections of the states", "program": "our DFT code", "known_error": "In our tests on 61 crystals, our DFT code and VASP agreed within 0.05 eV on a centre and 1 point on a share nine times in ten, but another choice of orbitals often changes a share by 10 to 60% of itself, and typically moves a centre by 0.1 eV, or by 0.3 for an early metal's d and 0.7 for a metal's p."}, "notes": ["Our DFT code projects the states on free atoms' orbitals, made orthogonal by Löwdin's method, and our own script averages over energy, so counts and shares are approximate.", "A shell's centre is the mean energy of the middle 80% of its filled states, over all its element's atoms, and its marks are the means around their 10% and 90% points. Its count includes its share of the bonds, so a formally empty shell has one too.", "Energies are from the Fermi level, and states are counted down to −17 eV. A shell may have gaps between its marks, so its centre is a mean and needn't be a level. Weight in a distant band can pull a mark far out, and the centre too.", "Densities of states are of both spins, and are converged to about 5%, except beside narrow peaks and in dips. Those at the Fermi level are averaged over about 0.1 eV, so beside a steep edge they take in its tail.", "The rest of the states lies in shells that aren't named, such as most elements' outer s, or in no orbital, as between the atoms. Most metals' empty p shells aren't projected on, so their neighbours' counts and shares take in part of that weight.", "These states are calculated without spin–orbit coupling, which would split Sb 5p."], "structure": {"cell": {"a": 7.123, "b": 10.294, "c": 3.638}, "sites": [["Ti", "4g", 0.1958, 0.0751, 0], ["Ti", "4h", 0.1373, 0.7922, 0.5], ["Sb", "4g", 0.0765, 0.3455, 0], ["P", "2b", 0, 0, 0.5]], "relaxed_in": "r²SCAN", "starting_structure": "a calculated one from the Alexandria database"}, "values": {"filled_shells": {"Ti 3d": {"electrons_per_atom": 3.0, "centre_eV": -1.7, "lower_mark_eV": -5.1, "upper_mark_eV": -0.2}, "Sb 5s": {"electrons_per_atom": 1.6, "centre_eV": -9.99, "lower_mark_eV": -10.9, "upper_mark_eV": -7.5}, "Sb 5p": {"electrons_per_atom": 3.7, "centre_eV": -3.33, "lower_mark_eV": -5.2, "upper_mark_eV": -1.6}, "P 3p": {"electrons_per_atom": 3.8, "centre_eV": -4.03, "lower_mark_eV": -5.3, "upper_mark_eV": -2.8}}, "states_at_the_fermi_level_per_eV_per_atom": 0.8, "mean_states_per_eV_per_atom_in_ranges_from_the_fermi_level": {"−1.5 to 0 eV": 0.74, "−0.3 to 0 eV": 1.09, "0 to 0.3 eV": 0.55, "0 to 1.5 eV": 0.9}, "shares_at_the_fermi_level_percent": {"Ti 3d": 89, "Sb 5p": 3, "P 3p": 1, "the rest": 7}, "states_at_the_fermi_level_per_eV_per_atom_of_its_element": {"Ti 3d": 1.25, "Sb 5s": 0.005, "Sb 5p": 0.083, "P 3p": 0.058}}, "ground_state": {"method": "r²SCAN", "program": "our DFT code", "energy_above_hull_meV_per_atom": 99, "magnetic_order": "none"}, "notes_on_the_results": {"notes": ["Within 1.5 eV of the Fermi level the density of states, per eV and atom and averaged over about 0.1 eV, is highest (1.38) at +1.35 eV. Within 1.5 eV of the Fermi level it is lowest (0.36) at the lower end of that range."]}, "run_times": {"this_property": ["Our DFT code, r²SCAN single point with density of states (14 atoms, 200 k-points, 1,134-point k-mesh for the density of states): 48 s on 16 vCPUs (Intel Xeon)."]}}